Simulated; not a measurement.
{"formula": "MgIr2", "space_group": "P6_3/mmc", "property": "orbital make-up of the electronic states", "method": {"name": "r²SCAN, with Löwdin's projections of the states", "program": "our DFT code", "known_error": "In our tests on 61 crystals, our DFT code and VASP agreed within 0.05 eV on a centre and 1 point on a share nine times in ten, but another choice of orbitals often changes a share by 10 to 60% of itself, and typically moves a centre by 0.1 eV, or by 0.3 for an early metal's d and 0.7 for a metal's p."}, "notes": ["Our DFT code projects the states on free atoms' orbitals, made orthogonal by Löwdin's method, and our own script averages over energy, so counts and shares are approximate.", "A shell's centre is the mean energy of the middle 80% of its filled states, over all its element's atoms, and its marks are the means around their 10% and 90% points. Its count includes its share of the bonds, so a formally empty shell has one too.", "Energies are from the Fermi level, and states are counted down to −12 eV. A shell may have gaps between its marks, so its centre is a mean and needn't be a level. Weight in a distant band can pull a mark far out, and the centre too.", "Densities of states are of both spins, and are converged to about 5%, except beside narrow peaks and in dips. Those at the Fermi level are averaged over about 0.1 eV, so beside a steep edge they take in its tail.", "The rest of the states lies in shells that aren't named, such as most elements' outer s, or in no orbital, as between the atoms. Most metals' empty p shells aren't projected on, so their neighbours' counts and shares take in part of that weight.", "These states are calculated without spin–orbit coupling, which would split Ir 5d."], "values": {"filled_shells": {"Ir 5d": {"electrons_per_atom": 8.1, "centre_eV": -3.3, "lower_mark_eV": -5.9, "upper_mark_eV": -0.6}}, "states_at_the_fermi_level_per_eV_per_atom": 0.73, "mean_states_per_eV_per_atom_in_ranges_from_the_fermi_level": {"−1.5 to 0 eV": 0.93, "−0.3 to 0 eV": 0.92, "0 to 0.3 eV": 0.53, "0 to 1.5 eV": 0.58}, "shares_at_the_fermi_level_percent": {"Ir 5d": 87, "the rest": 13}, "states_at_the_fermi_level_per_eV_per_atom_of_its_element": {"Ir 5d": 0.95}}, "structure": {"cell": {"a": 5.166, "c": 8.39}, "sites": [["Mg", "4f", "1/3", "2/3", 0.0695], ["Ir", "2a", 0, 0, 0], ["Ir", "6h", 0.828, 0.656, 0.25]], "relaxed_in": "r²SCAN", "starting_structure": "a measured one from the Crystallography Open Database"}, "ground_state": {"method": "r²SCAN", "program": "our DFT code", "energy_above_hull_meV_per_atom": 16, "magnetic_order": "none"}, "notes_on_the_results": {"notes": ["Within 1.5 eV of the Fermi level the density of states, per eV and atom and averaged over about 0.1 eV, is highest (1.08) at −0.40 eV. Within 1.5 eV of the Fermi level it is lowest (0.21) at +0.50 eV."]}, "run_times": {"this_property": ["Our DFT code, r²SCAN single point with density of states (12 atoms, 320 k-points, 1,800-point k-mesh for the density of states): 14 s on 16 vCPUs (AMD EPYC)."]}}